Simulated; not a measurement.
{"material": "amorphous SiO₂/largely crystalline HfO₂ with an oxide layer of 50% Al and 50% Ti, at 3.6×10¹⁴ cations/cm²", "family": "thinner and thicker dipole layers between amorphous silica and largely crystalline hafnia", "design": {"dopant": "Al", "codopant": "Ti", "share": 50, "cations": 4}, "added_cations_1e14_per_cm2": {"Al": 1.81, "Ti": 1.81}, "method": "Learned potentials made this structure. NEP89 quenched the two films, and PET-MAD relaxed them, and then, with every mass set to 25 u, melted the middle of the stack at 5000 K, held it at 3200 K for 4.5 ps, cooled it to 1400 K in 9 ps and then to 100 K, and relaxed it. r²SCAN at 500 eV (PAW, Γ point, dipole correction) then relaxed it for up to 12 steps, towards 0.12 eV/Å. Atoms tagged 0 stayed where the potentials put them, and those tagged 2 moved as one body. The undoped stacks' and crystalline oxides' values were calculated beforehand in the DFT code, with the same PAW files. A threshold shift is the vacuum step of a blank, which is the same stack with a layer of HfO₂, less this stack's. The blank's layer has as many cations as this one. What HSE06 adds to the blank is taken from a blank with eight. No cell was tested for whether bonds still join the silica to the hafnia.", "check_against_measurements": "At this dose the method failed its check. With La, Al and Y, mean shifts from the blank were 0.165 V off, where predicting no shift gives 0.166, though the three came out in the measured order. From the stack with no layer, which wasn't the check's zero, they were 0.05 V off. The measured values were interpolated or scaled from other doses, and the other elements and quantities are unchecked at this one. Measured with Al alone, in other stacks: +40 mV for each 10¹⁴/cm² (Suarez-Segovia et al., IEEE Electron Device Letters), and +0.12 V for 0.56 nm of its oxide (Zheng et al., IEEE Transactions on Electron Devices, 2022). Measured with Ti alone, in other stacks: about +0.25 V for 1 nm of its oxide (Maeng et al., Applied Physics Letters 96, 082905, 2010).", "limits": "There is no silicon channel, gate metal or fixed charge, and the layer was put at the interface by hand. The potentials have no explicit long-range electrostatics. PET-MAD's energies favour large dipoles more than r²SCAN's do, so it probably exaggerates differences between layers. The slab's free faces can set its gap. The melt's height is fixed by an assumed volume for each oxide, which the added thickness mostly repeats.", "note": "This is one small glass. Its step scatters from glass to glass by 0.6 to 1.2 V, depending on the layer, so only the mean of many is a prediction. A state's shares are as the DFT code divides it among the atoms, and another division would give other shares.", "zero_of_the_shifts": "The blank only adds HfO₂ to HfO₂, which should shift nothing, yet its vacuum step lies 0.21 ± 0.05 V from that of the stack with no layer, for an unknown cause. So the zero of these shifts is unsure by about that much, and those from the blank were mostly more negative than the measured ones.", "threshold_shift_of_all_cells_V": {"mean": 0.027, "standard_error": 0.071, "cells": 127, "mean_from_the_stack_with_no_layer": 0.244}, "r2SCAN": {"vacuum_step_hafnia_less_silica_eV": -1.661, "slab_gap_eV": 3.085, "highest_filled_state_shares": {"Si": 0.0, "O": 0.93, "Hf": 0.06, "Ti": 0.0, "Al": 0.0}, "lowest_empty_state_shares": {"Si": 0.0, "O": 0.23, "Hf": 0.08, "Ti": 0.69, "Al": 0.0}, "threshold_shift_V": 0.48, "largest_force_left_eV_per_angstrom": 0.444, "dopants": {"Al": {"effective_coordination_number": 4.1, "oxygen_bond_angstrom": 1.79, "share_of_its_oxygens_on_Si": 0.5, "share_of_its_oxygens_on_Hf": 0.62}, "Ti": {"effective_coordination_number": 4.82, "oxygen_bond_angstrom": 1.905, "share_of_its_oxygens_on_Si": 0.27, "share_of_its_oxygens_on_Hf": 0.73}}, "Si_O_Si_bridges": 41, "oxygens_on_one_Si": 14, "O_O_bonds": 0}, "structure_from_the_learned_potentials": {"cell_angstrom": [10.5, 10.5, 27.0], "elements": "Si O O O O O O O O O Si Si O Si O O O O O Si O O Si Si Si O O Si O O O O O Si Si Si Si O O O Si O Si O O Si O Si O O O O O O O Si Si O O Si O Si Si O O Si O O O O O Si Hf Hf O Hf Hf O O O Hf O Hf O O O O O O O O O O O Hf Hf O O O O O O O O O O O Hf O O O Hf O Hf Hf O Hf O O Hf O Hf Hf O O Hf O O Hf O O Hf Hf O Hf O O O Hf O Hf O O Hf O Ti Al O O O O O Al Ti O", "tags": "01001000000011111010000110011010001111010101011010101011001001100001111011121212221222222221112211222112122112121211121212221112211121211112122111111111111", "positions_angstrom": [[1.001, 0.464, 6.124], [0.447, 9.405, 10.266], [0.733, 9.462, 5.497], [10.414, 1.648, 5.782], [4.097, 1.297, 13.337], [9.079, 9.995, 8.461], [3.467, 5.588, 7.336], [7.79, 6.24, 5.136], [2.524, 7.428, 5.511], [0.857, 7.606, 7.449], [3.625, 1.691, 6.588], [9.263, 5.832, 5.718], [8.652, 1.595, 12.473], [5.356, 7.594, 13.509], [6.796, 7.978, 14.145], [7.355, 4.448, 12.16], [2.444, 9.913, 11.818], [1.061, 4.887, 7.685], [10.217, 1.251, 10.094], [0.24, 6.236, 8.078], [2.949, 3.075, 7.074], [9.174, 3.035, 7.815], [0.988, 7.881, 5.846], [8.559, 4.779, 11.191], [3.698, 3.069, 10.539], [4.939, 6.402, 5.188], [7.831, 2.153, 5.758], [9.083, 2.02, 10.948], [9.388, 6.071, 11.664], [4.55, 7.909, 7.268], [4.632, 1.865, 9.963], [6.599, 3.22, 7.815], [0.977, 0.293, 7.73], [2.572, 4.368, 7.948], [8.729, 2.413, 13.919], [0.015, 10.462, 9.099], [0.465, 6.243, 11.243], [7.251, 9.102, 10.328], [10.41, 6.859, 5.126], [5.324, 8.209, 12.028], [3.802, 6.824, 6.303], [7.812, 2.241, 9.974], [9.294, 2.764, 6.192], [8.073, 4.774, 9.616], [5.089, 1.95, 5.92], [5.699, 8.57, 10.543], [3.029, 4.054, 9.448], [7.906, 3.385, 8.793], [4.593, 3.887, 11.571], [3.947, 0.714, 7.821], [5.246, 5.991, 13.465], [9.305, 6.053, 7.343], [2.429, 2.427, 11.365], [6.349, 5.993, 7.298], [0.329, 6.385, 9.644], [7.185, 8.362, 15.666], [7.565, 9.588, 8.792], [6.233, 4.165, 5.361], [1.182, 7.526, 11.853], [6.339, 5.727, 5.691], [6.504, 0.295, 8.566], [4.96, 0.54, 9.07], [1.051, 9.135, 11.819], [2.498, 0.951, 5.676], [7.126, 8.416, 7.773], [6.422, 2.822, 6.228], [9.533, 4.225, 5.466], [9.705, 3.523, 11.191], [5.595, 7.247, 9.588], [2.38, 0.142, 15.38], [4.689, 9.721, 9.976], [5.906, 7.376, 8.003], [1.989, 1.572, 18.19], [8.858, 0.426, 16.917], [0.307, 9.432, 13.292], [8.999, 7.107, 21.445], [5.509, 6.627, 17.997], [1.995, 8.361, 19.861], [1.793, 3.88, 14.099], [1.999, 0.386, 20.056], [3.748, 9.773, 20.345], [5.498, 8.361, 19.863], [3.836, 1.586, 15.218], [0.251, 5.957, 21.869], [3.748, 3.15, 21.816], [8.998, 5.634, 20.059], [0.248, 8.397, 21.818], [5.496, 3.11, 19.86], [7.244, 3.149, 21.815], [7.248, 8.399, 21.82], [3.749, 0.71, 21.869], [7.273, 3.028, 14.431], [2.233, 5.288, 16.242], [3.74, 5.022, 18.265], [3.748, 4.522, 20.344], [0.248, 9.772, 20.347], [2.55, 2.682, 16.638], [1.161, 1.471, 13.269], [0.249, 3.149, 21.814], [7.247, 0.71, 21.874], [1.999, 3.112, 19.86], [7.529, 1.942, 17.133], [0.232, 0.802, 18.026], [3.749, 5.959, 21.872], [3.644, 0.35, 18.258], [8.997, 8.361, 19.863], [5.5, 0.386, 20.055], [8.919, 6.038, 17.823], [5.521, 5.293, 16.402], [5.497, 5.636, 20.056], [4.392, 3.608, 14.76], [7.248, 9.772, 20.349], [4.149, 8.24, 14.371], [2.0, 7.106, 21.443], [5.707, 0.948, 17.843], [1.932, 7.954, 16.163], [5.647, 4.15, 13.154], [8.997, 0.385, 20.06], [1.309, 4.959, 11.705], [5.499, 1.857, 21.443], [7.701, 9.874, 15.716], [8.998, 1.857, 21.444], [5.498, 7.107, 21.445], [7.246, 5.96, 21.869], [9.461, 1.472, 15.05], [0.374, 4.58, 15.376], [7.271, 10.241, 18.261], [0.249, 0.71, 21.87], [1.999, 1.859, 21.443], [7.301, 4.577, 18.26], [0.334, 4.959, 18.232], [1.942, 6.512, 17.824], [7.247, 4.523, 20.344], [0.041, 7.315, 17.534], [0.249, 4.522, 20.344], [5.805, 8.128, 16.544], [7.34, 7.057, 18.423], [10.353, 9.886, 15.864], [7.011, 3.751, 16.484], [2.001, 5.637, 20.053], [0.002, 7.95, 15.579], [3.744, 8.4, 21.815], [8.997, 3.111, 19.861], [3.706, 8.941, 16.106], [5.11, 2.725, 16.978], [3.846, 4.283, 16.474], [0.591, 0.286, 14.486], [5.004, 0.188, 16.091], [8.485, 7.425, 16.079], [0.162, 6.25, 14.564], [9.851, 3.614, 13.763], [3.716, 7.637, 17.813], [2.673, 0.989, 12.406], [1.033, 3.394, 12.625], [8.915, 4.636, 16.25]]}, "structure_after_r2SCAN": {"cell_angstrom": [10.5, 10.5, 27.0], "elements": "Si O O O O O O O O O Si Si O Si O O O O O Si O O Si Si Si O O Si O O O O O Si Si Si Si O O O Si O Si O O Si O Si O O O O O O O Si Si O O Si O Si Si O O Si O O O O O Si Hf Hf O Hf Hf O O O Hf O Hf O O O O O O O O O O O Hf Hf O O O O O O O O O O O Hf O O O Hf O Hf Hf O Hf O O Hf O Hf Hf O O Hf O O Hf O O Hf Hf O Hf O O O Hf O Hf O O Hf O Ti Al O O O O O Al Ti O", "tags": "01001000000011111010000110011010001111010101011010101011001001100001111011121212221222222221112211222112122112121211121212221112211121211112122111111111111", "positions_angstrom": [[1.001, 0.464, 6.124], [0.4, 9.388, 10.286], [0.733, 9.462, 5.497], [10.414, 1.648, 5.782], [4.127, 1.168, 13.269], [9.079, 9.995, 8.461], [3.467, 5.588, 7.336], [7.79, 6.24, 5.136], [2.524, 7.428, 5.511], [0.857, 7.606, 7.449], [3.625, 1.691, 6.588], [9.263, 5.832, 5.718], [8.845, 1.622, 12.439], [5.432, 7.709, 13.433], [6.925, 8.06, 13.956], [7.502, 4.482, 12.13], [2.494, 9.908, 11.672], [1.061, 4.887, 7.685], [10.294, 1.268, 10.039], [0.24, 6.236, 8.078], [2.949, 3.075, 7.074], [9.174, 3.035, 7.815], [0.988, 7.881, 5.846], [8.676, 4.808, 11.13], [3.775, 3.102, 10.506], [4.939, 6.402, 5.188], [7.831, 2.153, 5.758], [9.19, 2.058, 10.9], [9.496, 6.089, 11.651], [4.55, 7.909, 7.268], [4.69, 1.885, 9.94], [6.599, 3.22, 7.815], [0.977, 0.293, 7.73], [2.572, 4.368, 7.948], [8.927, 2.473, 13.856], [0.024, 10.448, 9.085], [0.571, 6.232, 11.232], [7.243, 9.107, 10.32], [10.41, 6.859, 5.126], [5.269, 8.331, 11.977], [3.802, 6.824, 6.303], [7.865, 2.255, 9.989], [9.294, 2.764, 6.192], [8.107, 4.793, 9.586], [5.089, 1.95, 5.92], [5.682, 8.594, 10.493], [3.049, 4.068, 9.442], [7.906, 3.385, 8.793], [4.701, 3.948, 11.49], [3.947, 0.714, 7.821], [5.303, 6.11, 13.34], [9.305, 6.053, 7.343], [2.533, 2.445, 11.352], [6.349, 5.993, 7.298], [0.403, 6.38, 9.64], [7.41, 8.467, 15.444], [7.565, 9.588, 8.792], [6.233, 4.165, 5.361], [1.287, 7.518, 11.836], [6.339, 5.727, 5.691], [6.504, 0.295, 8.566], [4.969, 0.551, 9.048], [1.125, 9.115, 11.778], [2.498, 0.951, 5.676], [7.126, 8.416, 7.773], [6.422, 2.822, 6.228], [9.533, 4.225, 5.466], [9.811, 3.562, 11.099], [5.596, 7.241, 9.586], [2.374, 0.51, 15.723], [4.667, 9.722, 9.91], [5.906, 7.376, 8.003], [2.212, 1.291, 17.691], [9.02, 0.427, 16.842], [0.512, 9.372, 13.361], [9.246, 7.184, 21.192], [5.814, 6.616, 17.778], [2.242, 8.438, 19.608], [2.011, 3.759, 14.135], [2.245, 0.463, 19.802], [3.994, 9.85, 20.092], [5.744, 8.438, 19.61], [4.014, 1.717, 15.078], [0.498, 6.034, 21.616], [3.994, 3.227, 21.563], [9.245, 5.711, 19.806], [0.495, 8.474, 21.564], [5.743, 3.188, 19.606], [7.49, 3.226, 21.562], [7.494, 8.476, 21.567], [3.996, 0.787, 21.616], [7.468, 3.043, 14.341], [2.546, 5.464, 16.044], [4.052, 5.062, 18.052], [3.995, 4.599, 20.091], [0.495, 9.849, 20.094], [2.757, 2.88, 16.582], [1.257, 1.423, 13.202], [0.495, 3.226, 21.561], [7.494, 0.787, 21.621], [2.245, 3.189, 19.606], [7.733, 2.0, 17.048], [0.406, 0.699, 17.898], [3.995, 6.036, 21.619], [3.917, 0.102, 17.999], [9.244, 8.438, 19.61], [5.746, 0.463, 19.802], [9.147, 6.189, 17.538], [5.763, 5.348, 16.133], [5.744, 5.713, 19.803], [4.621, 3.616, 14.585], [7.494, 9.849, 20.096], [4.283, 8.368, 14.343], [2.246, 7.183, 21.19], [5.946, 1.01, 17.633], [2.173, 8.143, 16.052], [5.765, 4.294, 13.041], [9.244, 0.462, 19.807], [1.431, 4.97, 11.72], [5.745, 1.934, 21.19], [7.88, 9.992, 15.495], [9.244, 1.934, 21.191], [5.744, 7.184, 21.192], [7.493, 6.037, 21.616], [9.677, 1.552, 15.008], [0.639, 4.533, 15.491], [7.463, 10.222, 18.028], [0.495, 0.786, 21.617], [2.246, 1.936, 21.19], [7.444, 4.755, 18.039], [0.606, 5.022, 17.814], [2.136, 6.665, 17.633], [7.493, 4.6, 20.091], [0.261, 7.452, 17.347], [0.496, 4.6, 20.091], [6.054, 8.205, 16.378], [7.609, 7.2, 18.178], [10.461, 9.896, 15.798], [7.203, 3.795, 16.316], [2.247, 5.714, 19.8], [0.295, 8.029, 15.276], [3.991, 8.477, 21.562], [9.244, 3.188, 19.608], [4.025, 9.004, 16.15], [5.316, 2.756, 16.798], [4.029, 4.388, 16.328], [0.639, 0.403, 14.499], [5.195, 0.294, 15.88], [8.731, 7.528, 15.8], [0.414, 6.169, 14.613], [10.057, 3.656, 13.718], [3.993, 7.615, 17.672], [2.728, 0.956, 12.303], [1.197, 3.414, 12.649], [9.095, 4.656, 16.106]]}, "run_times": ["melt and quench of 2 cells with the learned potential PET-MAD, 64 runs (155 atoms): 1,878 to 4,129 s each on 4 vCPUs (AMD EPYC, Intel Xeon).", "r²SCAN relaxation, 128 runs (155 atoms): 105 to 705 s each on 16 vCPUs (AMD EPYC, Intel Xeon).", "HSE06 single point, 4 runs (155 atoms): 358 to 824 s each on 16 vCPUs (AMD EPYC, Intel Xeon)."]}